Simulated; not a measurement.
{"formula": "C2H7K2NO13V2", "space_group": "P-1", "property": "band gap", "method": {"name": "HSE06, without phonons or spin–orbit coupling, but for the values that name the coupling", "program": "dft"}, "notes": ["Coordinates of k are in the reciprocal axes of the conventional cell."], "structure": {"cell": {"a": 7.538, "b": 7.839, "c": 11.692, "alpha": 71.99, "beta": 72.96, "gamma": 65.67}, "sites": [["K", "2i", 0.2096, 0.4505, 0.0752], ["K", "2i", 0.2805, 0.2205, 0.5131], ["V", "2i", 0.1839, 0.6331, 0.6278], ["V", "2i", 0.3166, 0.8018, 0.8109], ["C", "2i", 0.2842, 0.7644, 0.23], ["C", "2i", 0.4601, 0.5839, 0.2543], ["O", "2i", 0.0246, 0.4853, 0.7117], ["O", "2i", 0.0419, 0.8756, 0.833], ["O", "2i", 0.0872, 0.3158, 0.3316], ["O", "2i", 0.1356, 0.8983, 0.5776], ["O", "2i", 0.1363, 0.6758, 0.8281], ["O", "2i", 0.1747, 0.2395, 0.9476], ["O", "2i", 0.2519, 0.5788, 0.4949], ["O", "2i", 0.2877, 0.059, 0.7495], ["O", "2i", 0.3277, 0.7972, 0.611], ["O", "2i", 0.3528, 0.7525, 0.9486], ["O", "2i", 0.4087, 0.4109, 0.7025], ["O", "2i", 0.4588, 0.443, 0.2241], ["O", "2i", 0.4905, 0.9362, 0.7159], ["N", "2i", 0.2487, 0.8988, 0.3052], ["H", "2i", 0.1124, 0.157, 0.0119], ["H", "2i", 0.1141, 1.0077, 0.2955], ["H", "2i", 0.1532, 0.7258, 0.2496], ["H", "2i", 0.2386, 0.8291, 0.396], ["H", "2i", 0.3109, 0.832, 0.1328], ["H", "2i", 0.225, 0.1823, 0.8761], ["H", "2i", 0.3587, 0.9585, 0.2824]], "relaxed_in": "r²SCAN+U+rVV10 (U = 1 eV on V)", "starting_structure": "a measured one from the Crystallography Open Database"}, "values": {"band_gap_eV": 4.19, "gap_type": "direct", "valence_top_at": "Γ", "conduction_bottom_at": "Γ", "least_direct_gap_eV": 4.19, "band_gap_with_spin_orbit_eV": 4.19}, "ground_state": {"method": "r²SCAN+U+rVV10", "program": "dft", "energy_above_hull_meV_per_atom": 447, "band_gap_eV": 2.81, "magnetic_order": "none"}, "notes_on_the_results": {"notes": ["The conduction bands are as low at the zone-boundary point k = (0, 0, 0.5), to within 0.01 eV.", "Spin–orbit coupling doesn't change the gap in r²SCAN on this structure, and so is taken not to change HSE06's."], "on_the_method": {"known_error": "In our tests on 35 oxides of early transition metals to which it gave over 4 eV, HSE06's gap was always wider than the measured one, mostly an edge of absorption, by 1.0 eV on average."}}, "run_times": {"this_property": ["HSE06 single point with band energies (54 atoms, 18 k-points, bands at 6 k-points): 64 s on 32 vCPUs (Intel Xeon).", "r²SCAN single point, 2 runs (54 atoms): 18 s (18 k-points) and 49 s (80 k-points) on 16 vCPUs (Intel Xeon).", "r²SCAN single point with band energies, 2 runs (54 atoms, 18 k-points): 15 s (bands at 9 k-points) and 52 s (bands at 88 k-points) on 16 vCPUs (Intel Xeon).", "r²SCAN+SOC single point with band energies (54 atoms, 18 k-points, with a search for the band edges over many further k-points): 29 s on 16 vCPUs (AMD EPYC).", "Together these used 78 vCPU-minutes.", "Of these, the runs added for a hybrid functional (methods run: HSE06) used 34 vCPU-minutes.", "Of these, the runs added for a study of the band edges with spin–orbit coupling (methods run: r²SCAN, r²SCAN+SOC) used 43 vCPU-minutes.", "A calculation may also rest on runs that weren't added for it."]}}